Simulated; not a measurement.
{"formula": "Ba3MgSb2O9", "space_group": "P6_3/mmc", "property": "relaxed structure and ground state", "method": {"name": "r²SCAN", "program": "dft", "spin_orbit_shift_from": {"band gap": "r²SCAN+SOC", "formation energy": "r²SCAN+SOC"}, "in_general": "The crystal is relaxed with density functional theory in a plane-wave PAW code, using r²SCAN, a meta-GGA functional, with spin. DFT starts from a learned potential's guess (PET-MAD or PET-OMat) where that lies near the starting structure, and from the starting structure too where the guess goes far. A few collinear magnetic orders are tried wherever a moment survives, and the relaxation keeps the starting symmetry unless such an order lowers it. All this is at 0 K, for perfectly ordered crystals, without zero-point energy, spin–orbit coupling, a Hubbard U or long-range dispersion forces."}, "values": {"volume_Å3_per_atom": 14.33, "density_g_per_cm3": 6.36, "formation_energy_eV_per_atom": -2.533, "cohesive_energy_eV_per_atom": 5.1, "band_gap_eV": 3.8, "least_direct_gap_eV": 3.8, "formation_energy_with_spin_orbit_eV_per_atom": -2.528, "band_gap_with_spin_orbit_eV": 3.81, "magnetic_order": "none"}, "structure": {"cell": {"a": 5.859, "c": 14.459}, "sites": [["Ba", "2b", 0, 0, 0.25], ["Ba", "4f", "1/3", "2/3", 0.0891], ["Mg", "2a", 0, 0, 0], ["Sb", "4f", "1/3", "2/3", 0.6512], ["O", "6h", 0.5185, 0.037, 0.25], ["O", "12k", 0.1692, 0.3384, 0.5837]], "relaxed_in": "r²SCAN", "starting_structure": "a measured one from the Crystallography Open Database", "before_relaxation": {"space_group": "P6_3/mmc", "cell": {"a": 5.844, "c": 14.409}, "sites": [["Ba", "2b", 0, 0, 0.25], ["Ba", "4f", "1/3", "2/3", 0.0911], ["Mg", "2a", 0, 0, 0], ["Sb", "4f", "1/3", "2/3", 0.6507], ["O", "6h", 0.5192, 0.0384, 0.25], ["O", "12k", 0.1695, 0.339, 0.5839]]}}, "measured": ["Measured at an unlisted temperature: a = 5.844 Å and c = 14.409 Å (Lufaso et al., Chemistry of Materials, 2005; COD 4000604). The relaxed volume is 0.9% larger. In the measured cell, the relaxed fractional coordinates put every atom within 0.03 Å of its measured place."], "notes_on_the_results": {"notes": ["Relaxed Ba₃MgSb₂O₉: space group P6_3/mmc, 30 atoms in the primitive cell, 14.33 Å³ per atom, 6.36 g/cm³", "Neighbours: Ba1 has 12 O (6 at 2.94 and 6 at 2.95 Å) [BaO₁₂ anticuboctahedron]. Ba2 has 12 O (6 at 2.93, 3 at 2.99 and 3 at 3.00 Å) [BaO₁₂ cuboctahedron]. Mg has 6 O at 2.10 Å [MgO₆ octahedron]. Sb has 6 O (3 at 1.93 and 3 at 2.07 Å) [SbO₆ octahedron, angles 78 to 97°]. O1 has 2 Sb at 2.07 Å (87° apart) and 4 Ba (2 at 2.94 and 2 at 2.99 Å). O2 has 1 Sb at 1.93 Å, 1 Mg at 2.10 Å and 4 Ba (2 at 2.93, 1 at 2.95 and 1 at 3.00 Å). The shortest Sb–Sb distance is 2.86 Å, Ba–Sb 3.47 Å and Ba–Mg 3.61 Å.", "Formation energy: −2.533 eV per atom, from bcc Ba (space group Im-3m), hcp Mg (space group P6_3/mmc), rhombohedral Sb (space group R-3m) and O₂ molecules.", "Magnetism: no moments survive from a start with parallel spins.", "Band gap (r²SCAN): 3.80 eV, direct, at Γ.", "Band gap in r²SCAN, with spin–orbit coupling: 3.81 eV, against 3.80 eV without it. With it the gap is direct, or nearly so.", "In r²SCAN the coupling raises the formation energy by 0.005 eV per atom, to −2.528."]}, "run_times": {"this_calculation": ["r²SCAN single point, 2 runs (30 atoms, 32 k-points): 20 s and 31 s (spin-polarised) on 4 vCPUs (Intel Xeon).", "r²SCAN single point (30 atoms, 147 k-points): 13 s on 16 vCPUs (Intel Xeon).", "r²SCAN relaxation (30 atoms, 32 k-points, 6 steps): 14 s on 16 vCPUs (Intel Xeon).", "r²SCAN single point with band energies (30 atoms, 32 k-points, bands at 40 k-points): 16 s on 16 vCPUs (Intel Xeon).", "r²SCAN single point with band energies (30 atoms, 32 k-points, bands at 3 k-points): 20 s on 4 vCPUs (Intel Xeon).", "r²SCAN+SOC single point with band energies (30 atoms, 32 k-points, bands at 7 k-points): 19 s on 16 vCPUs (AMD EPYC).", "Together these used 21 vCPU-minutes."]}}